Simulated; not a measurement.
{"layers_of": "AlF", "formula": "AlF", "series": "Only the coverage changes.", "face": "Ru(0001)", "about": "Part of a network of reactions for the thermal atomic layer deposition of Ru on itself. The slab was cut from the crystal at rev-vdW-DF2's lattice (a = 2.711, c = 4.276 Å), and is 6.4 Å thick, with its lowest 50% of atoms held. In rev-vdW-DF2's tests of this slab with Cl, CO and an adatom, a finer k-mesh than the energies' moved an energy of adsorption by up to 0.01 eV (0.5%), a wider cell (where the site was the same) by 0.01 eV (0.6%), and more held layers by 0.07 eV (3.3%), where the percentages are of those energies' mean size.", "method": "Plane-wave PAW DFT in our DFT code. rev-vdW-DF2 made the structures and vibrations, from starts that learned potentials proposed, and r²SCAN+rVV10, optB88-vdW and RPBE are single points on those structures. optB88-vdW is close kin to rev-vdW-DF2, so their agreement shows little. RPBE has no dispersion, so it binds large fragments too weakly, to the slab and to each other. A star marks what is adsorbed. Energies are electronic, with no zero-point energy unless they say so. PET-MAD ran with D3 dispersion. The slab is Ru64, with its lowest 32 atoms held, in a cell of 1.02 nm² by 22.5 Å, with a dipole correction. Its k-mesh is 2×2 shifted for structures and 3×3 shifted for energies, which are extrapolated from a Gaussian smearing of 0.2 eV. Each energy had a search for lower electronic states. rev-vdW-DF2's also tested for a magnet, and the other methods have spin only where it found one. Each layer is the lowest that was found with every copy whole and touching the slab, and with no atom of the slab over about 1.8 Å from its site. It has to repeat with the cell, so an order that doesn't fit is missed. Copies may not come within bonding distance, of about 1.25 single bonds, except by metal, Si or B atoms, or as bare P. Nothing here tests a layer against breaking up, or against a compound of the film.", "known_errors": ["Against 9 binding energies of H, O and small molecules on Ru, Rh and Ir, derived from measurements, the mean absolute error was 0.33 eV (29% of the mean size) in rev-vdW-DF2, 0.49 (43%) in r²SCAN+rVV10, 0.33 (29%) in optB88-vdW and 0.29 (25%) in RPBE. In rev-vdW-DF2, all of them were too strong. RPBE's error is mostly that of NH₃ and two alkanes, which it binds too weakly or not at all. In rev-vdW-DF2, 7 differences between them of over 0.2 eV (0.61 on average) were 25% off, and 100% had the right sign. So rev-vdW-DF2 missed our pass mark (0.2 eV and 25%, with differences under 50% off and 85% right in sign). Trends between faces are barely tested. No measured case had a halogen, a precursor or a large ligand, or was on Mo or a compound.", "Against the 7 densest layers seen in vacuum on Ru and Rh, the mean absolute error was 0.10 of a layer (17% of the mean size) in rev-vdW-DF2, 0.14 (23%) in r²SCAN+rVV10, 0.10 (17%) in optB88-vdW and 0.08 (14%) in RPBE. Ours end where one more molecule binds by under 30 kT, partly at assumed temperatures, and Cl's and Br's were 56% and 31% too dense in rev-vdW-DF2, though slow sticking may limit the measured ones. Against 2 measured falls of binding with coverage on Ru, the mean absolute error was 0.18 eV (41% of the mean size) in rev-vdW-DF2, 0.15 (34%) in r²SCAN+rVV10, 0.18 (40%) in optB88-vdW and 0.07 (16%) in RPBE. So rev-vdW-DF2 met our pass mark (20% in the layers, and 0.2 eV and 50% in the falls). No measured case was of a large ligand, or on Mo or a compound.", "For 42 random fragments and faces, a search twice as long from another seed differed by 0.010 eV a copy on average over 216 counts (4% of their mean change with coverage), and 0.24 at worst, where no atom of the slab had moved by over 0.8 Å. Where one had, it was 0.037 eV a copy on average over 69 counts (11% of their mean change with coverage), and 0.23 at worst.", "In 54 random cases with no spin in the narrower cells, VASP's r²SCAN+rVV10 gave the changes in a copy's mean energy with coverage within 0.011 eV of this program's on average (2.4% of their mean size), and 0.05 eV at worst."], "search": "At each count the learned potential PET-MAD began 64 to 96 relaxations, of ordered and random arrangements and of changes to the lowest. Another learned potential also ranked the lowest, with short anneals. DFT relaxed up to 4 of each count, and a lower one may exist.", "reaction": "AlF(g) → AlF*", "how_to_read": "A further copy's energy is the mean for those added since the row before. Structures have z from the clean slab's highest atom. Only the last listed copy vibrates, with everything else still, and it needn't be a typical one.", "clean_face_in_rev-vdW-DF2": {"sides_Å": [[10.84, 0.0], [-5.42, 9.39]], "repeats_of_its_smallest_cell": 16, "work_function_eV": 5.3, "highest_atoms_Å": "Ru 0.01 1.56 -2.06; Ru -1.35 3.91 -2.06; Ru -2.70 6.26 -2.06; Ru -4.06 8.60 -2.06; Ru 2.72 1.56 -2.06; Ru 1.36 3.91 -2.06; Ru 0.01 6.26 -2.06; Ru -1.35 8.60 -2.06; Ru 5.43 1.56 -2.06; Ru 4.07 3.91 -2.06; Ru 2.72 6.26 -2.06; Ru 1.36 8.60 -2.06; Ru 8.14 1.56 -2.06; Ru 6.78 3.91 -2.06; Ru 5.43 6.26 -2.06; Ru 4.07 8.60 -2.06; Ru 1.36 0.78 0.00; Ru 0.00 3.13 0.00; Ru -1.35 5.48 0.00; Ru -2.71 7.82 0.00; Ru 4.07 0.78 0.00; Ru 2.71 3.13 0.00; Ru 1.36 5.48 0.00; Ru 0.00 7.82 0.00; Ru 6.78 0.78 0.00; Ru 5.42 3.13 0.00; Ru 4.07 5.48 0.00; Ru 2.71 7.82 0.00; Ru 9.49 0.78 0.00; Ru 8.13 3.13 0.00; Ru 6.78 5.48 0.00; Ru 5.42 7.82 0.00"}, "layers": [{"copies": 1, "per_nm²": 1.0, "each_further_copy_eV": {"rev-vdW-DF2": -2.9, "r²SCAN+rVV10": -3.41, "optB88-vdW": -2.84, "RPBE": -2.54, "range": "0.87 eV, 30% of their mean size (0.57 eV without RPBE)", "signs": "agree"}, "in_rev-vdW-DF2": {"copies_by_their_bonds": {"Al to 3 Ru": 1}, "bonds_to_the_slab_Å": {"Al–Ru": "2.55"}, "mean_bader_charge_e": 0.93, "work_function_eV": 5.75, "largest_move_of_a_slab_atom_Å": 0.05, "the_last_copy's_wavenumbers_cm-1": "73 73 134 134 231 828", "structure_Å": "Al -4.06 8.60 1.99; F -4.05 8.61 3.64"}}, {"copies": 4, "per_nm²": 3.9, "each_further_copy_eV": {"rev-vdW-DF2": -3.31, "r²SCAN+rVV10": -3.97, "optB88-vdW": -3.22, "RPBE": -2.8, "range": "1.17 eV, 35% of their mean size (0.75 eV without RPBE)", "signs": "agree"}, "mean_of_all_copies_eV": {"rev-vdW-DF2": -3.21, "r²SCAN+rVV10": -3.83, "optB88-vdW": -3.13, "RPBE": -2.74}, "in_rev-vdW-DF2": {"copies_by_their_bonds": {"Al to 3 Ru": 4}, "bonds_to_the_slab_Å": {"Al–Ru": "2.53 to 2.58"}, "to_the_nearest_other_copy_Å": "1.85", "contacts_of_bonding_length_between_copies": {"Al–Al": 4, "Al–F": 4}, "mean_bader_charge_e": 1.01, "work_function_eV": 4.79, "largest_move_of_a_slab_atom_Å": 0.07, "the_last_copy's_wavenumbers_cm-1": "93 145 244 346 401 508", "structure_Å": "Al -1.32 8.62 2.01; F -2.08 9.75 3.27; Al 1.39 3.92 2.01; F 0.63 5.05 3.27; Al 2.74 1.57 2.01; F 1.98 2.70 3.27; Al 0.02 6.27 2.01; F -0.73 7.40 3.27"}}, {"copies": 6, "per_nm²": 5.9, "each_further_copy_eV": {"rev-vdW-DF2": -3.13, "r²SCAN+rVV10": -3.66, "optB88-vdW": -3.06, "RPBE": -2.73, "range": "0.93 eV, 30% of their mean size (0.60 eV without RPBE)", "signs": "agree"}, "mean_of_all_copies_eV": {"rev-vdW-DF2": -3.18, "r²SCAN+rVV10": -3.77, "optB88-vdW": -3.1, "RPBE": -2.74}, "in_rev-vdW-DF2": {"copies_by_their_bonds": {"Al to 3 Ru": 6}, "bonds_to_the_slab_Å": {"Al–Ru": "2.48 to 2.81"}, "to_the_nearest_other_copy_Å": "1.86 to 3.06", "contacts_of_bonding_length_between_copies": {"Al–Al": 5, "Al–F": 4}, "mean_bader_charge_e": 0.98, "work_function_eV": 5.45, "largest_move_of_a_slab_atom_Å": 0.1, "the_last_copy's_wavenumbers_cm-1": "134 176 228 329 372 484", "structure_Å": "Al -4.17 7.18 2.01; F -4.18 7.36 3.67; Al -2.66 4.52 2.01; F -2.51 4.41 3.67; Al -1.35 8.70 2.04; F -1.45 10.15 3.22; Al 2.36 4.51 2.05; F 1.17 5.30 3.24; Al 3.92 2.20 2.04; F 3.31 3.48 3.27; Al 0.05 6.20 2.04; F -0.64 7.46 3.23"}}, {"copies": 8, "per_nm²": 7.9, "each_further_copy_eV": {"rev-vdW-DF2": -3.65, "r²SCAN+rVV10": -4.3, "optB88-vdW": -3.59, "RPBE": -3.07, "range": "1.23 eV, 34% of their mean size (0.71 eV without RPBE)", "signs": "agree"}, "mean_of_all_copies_eV": {"rev-vdW-DF2": -3.3, "r²SCAN+rVV10": -3.9, "optB88-vdW": -3.22, "RPBE": -2.82}, "in_rev-vdW-DF2": {"copies_by_their_bonds": {"Al to 3 Ru": 8}, "bonds_to_the_slab_Å": {"Al–Ru": "2.47 to 2.68"}, "to_the_nearest_other_copy_Å": "1.86 to 3.25", "contacts_of_bonding_length_between_copies": {"Al–F": 7, "Al–Al": 7}, "mean_bader_charge_e": 0.91, "work_function_eV": 4.84, "largest_move_of_a_slab_atom_Å": 0.14, "the_last_copy's_wavenumbers_cm-1": "73 74 182 188 246 768", "structure_Å": "Al -1.20 7.11 1.99; F -0.01 7.80 3.22; Al 6.65 2.25 2.06; F 5.46 3.12 3.19; Al 3.93 6.95 2.05; F 2.73 7.81 3.18; Al 4.10 3.91 2.16; F 4.10 5.49 3.18; Al -1.24 3.81 1.98; F -0.01 3.12 3.22; Al 1.36 2.51 2.06; F 2.71 3.12 3.17; Al 1.37 8.60 2.16; F 1.37 10.17 3.19; Al -4.08 8.61 2.04; F -4.07 8.61 3.72"}}, {"copies": 10, "per_nm²": 9.8, "each_further_copy_eV": {"rev-vdW-DF2": -2.94, "r²SCAN+rVV10": -3.64, "optB88-vdW": -2.84, "RPBE": -2.25, "range": "1.39 eV, 48% of their mean size (0.80 eV without RPBE)", "signs": "agree"}, "mean_of_all_copies_eV": {"rev-vdW-DF2": -3.23, "r²SCAN+rVV10": -3.85, "optB88-vdW": -3.15, "RPBE": -2.71}, "in_rev-vdW-DF2": {"copies_by_their_bonds": {"Al to 3 Ru": 10}, "bonds_to_the_slab_Å": {"Al–Ru": "2.45 to 2.78"}, "to_the_nearest_other_copy_Å": "1.84 to 1.90", "contacts_of_bonding_length_between_copies": {"Al–Al": 15, "Al–F": 10}, "mean_bader_charge_e": 0.94, "work_function_eV": 4.65, "largest_move_of_a_slab_atom_Å": 0.1, "the_last_copy's_wavenumbers_cm-1": "145 195 248 318 374 527", "structure_Å": "Al 3.89 3.96 2.17; F 4.45 5.36 3.27; Al 8.07 0.01 2.05; F 9.44 0.31 3.19; Al 1.53 2.34 2.05; F 2.50 3.34 3.27; Al 5.33 6.40 2.03; F 5.70 7.74 3.27; Al -0.16 4.64 2.00; F 0.60 5.78 3.28; Al 1.31 6.98 2.04; F 1.91 8.17 3.29; Al -5.28 9.25 2.18; F -4.34 10.43 3.27; Al -2.67 6.11 1.98; F -2.06 7.32 3.28; Al 5.47 1.52 2.05; F 5.03 2.84 3.19; Al 4.05 -0.85 2.03; F 4.78 0.25 3.28"}}, {"copies": 12, "per_nm²": 11.8, "each_further_copy_eV": {"rev-vdW-DF2": -3.23, "r²SCAN+rVV10": -3.93, "optB88-vdW": -3.07, "RPBE": -2.73, "range": "1.20 eV, 37% of their mean size (0.86 eV without RPBE)", "signs": "agree"}, "mean_of_all_copies_eV": {"rev-vdW-DF2": -3.23, "r²SCAN+rVV10": -3.86, "optB88-vdW": -3.13, "RPBE": -2.71}, "in_rev-vdW-DF2": {"copies_by_their_bonds": {"Al to 3 Ru": 12}, "bonds_to_the_slab_Å": {"Al–Ru": "2.46 to 2.62"}, "to_the_nearest_other_copy_Å": "1.86 to 1.87", "contacts_of_bonding_length_between_copies": {"Al–Al": 24, "Al–F": 12}, "mean_bader_charge_e": 1.05, "work_function_eV": 4.83, "largest_move_of_a_slab_atom_Å": 0.14, "the_last_copy's_wavenumbers_cm-1": "109 177 256 329 396 490", "structure_Å": "Al 0.00 6.45 2.09; F 1.36 6.52 3.38; Al 8.14 0.07 2.02; F 9.49 0.14 3.29; Al 0.01 0.07 2.02; F 1.36 0.14 3.29; Al 5.42 6.45 2.09; F 6.78 6.53 3.38; Al 2.72 0.07 2.02; F 4.07 0.14 3.29; Al 4.07 3.58 1.99; F 5.42 3.55 3.28; Al 5.43 0.07 2.02; F 6.78 0.14 3.29; Al 2.71 6.45 2.09; F 4.07 6.53 3.38; Al -2.71 6.45 2.09; F -1.36 6.53 3.38; Al 1.36 3.58 1.99; F 2.71 3.55 3.28; Al -1.35 3.58 1.99; F 0.00 3.56 3.28; Al 6.78 3.58 1.99; F 8.13 3.55 3.28"}}, {"copies": 13, "per_nm²": 12.8, "each_further_copy_eV": {"rev-vdW-DF2": -0.99, "r²SCAN+rVV10": -1.89, "optB88-vdW": -0.89, "RPBE": -0.05, "range": "1.84 eV, 193% of their mean size (1.00 eV without RPBE)", "signs": "agree"}, "mean_of_all_copies_eV": {"rev-vdW-DF2": -3.06, "r²SCAN+rVV10": -3.71, "optB88-vdW": -2.96, "RPBE": -2.51}, "in_rev-vdW-DF2": {"copies_by_their_bonds": {"Al to 3 Ru": 13}, "bonds_to_the_slab_Å": {"Al–Ru": "2.41 to 2.70"}, "to_the_nearest_other_copy_Å": "1.82 to 2.83", "contacts_of_bonding_length_between_copies": {"Al–Al": 29, "Al–F": 16}, "work_function_eV": 5.21, "largest_move_of_a_slab_atom_Å": 0.12, "the_last_copy's_wavenumbers_cm-1": "149 258 278 361 397 482", "structure_Å": "Al 2.64 1.56 1.98; F 4.02 2.32 3.22; Al 5.36 6.19 2.02; F 6.82 7.09 3.24; Al -2.63 6.29 2.14; F -1.50 7.18 3.31; Al 3.88 8.57 2.04; F 5.18 8.98 3.29; Al -1.04 8.42 2.05; F -0.23 9.47 3.30; Al 6.71 3.95 2.05; F 8.18 4.75 3.28; Al 5.42 1.48 2.12; F 6.70 2.32 3.28; Al 8.18 1.51 2.11; F 8.18 0.06 3.22; Al 4.04 4.04 2.16; F 2.65 4.41 3.33; Al -1.26 3.81 2.14; F -1.55 2.39 3.26; Al 1.36 4.22 2.04; F 0.06 4.33 3.30; Al 1.43 7.05 1.92; F 1.45 6.97 3.60; Al -4.24 8.74 2.16; F -3.23 9.81 3.33"}}, {"copies": 14, "per_nm²": 13.8, "each_further_copy_eV": {"rev-vdW-DF2": -2.74, "r²SCAN+rVV10": -3.5, "optB88-vdW": -2.57, "RPBE": -2.02, "range": "1.48 eV, 55% of their mean size (0.93 eV without RPBE)", "signs": "agree"}, "mean_of_all_copies_eV": {"rev-vdW-DF2": -3.03, "r²SCAN+rVV10": -3.7, "optB88-vdW": -2.93, "RPBE": -2.47}, "in_rev-vdW-DF2": {"copies_by_their_bonds": {"Al to 3 Ru": 14}, "bonds_to_the_slab_Å": {"Al–Ru": "2.47 to 2.69"}, "to_the_nearest_other_copy_Å": "1.82 to 2.83", "contacts_of_bonding_length_between_copies": {"Al–Al": 36, "Al–F": 20}, "work_function_eV": 5.18, "largest_move_of_a_slab_atom_Å": 0.1, "the_last_copy's_wavenumbers_cm-1": "191 244 259 289 312 394", "structure_Å": "Al -1.34 4.04 2.10; F -1.34 2.29 3.25; Al -2.69 6.25 2.15; F -1.54 7.16 3.33; Al 5.46 1.47 2.08; F 6.78 2.26 3.29; Al 5.46 6.30 2.08; F 4.32 7.11 3.30; Al 8.11 1.45 2.11; F 8.30 0.05 3.29; Al 1.34 4.19 2.10; F -0.01 4.50 3.30; Al 4.01 4.01 2.09; F 2.71 4.51 3.28; Al -4.05 8.58 2.04; F -2.78 9.44 3.22; Al 0.00 1.56 2.07; F 1.36 2.27 3.21; Al -1.10 8.43 2.12; F -0.14 9.47 3.28; Al 3.84 8.42 2.11; F 5.50 9.42 3.21; Al 1.37 7.03 1.92; F 1.38 7.03 3.59; Al 2.72 1.56 2.06; F 4.06 2.33 3.22; Al 6.86 3.98 2.07; F 5.37 4.64 3.30"}}, {"copies": 15, "per_nm²": 14.7, "each_further_copy_eV": {"rev-vdW-DF2": -1.62, "r²SCAN+rVV10": -2.44, "optB88-vdW": -1.36, "RPBE": -0.87, "range": "1.57 eV, 100% of their mean size (1.08 eV without RPBE)", "signs": "agree"}, "mean_of_all_copies_eV": {"rev-vdW-DF2": -2.94, "r²SCAN+rVV10": -3.61, "optB88-vdW": -2.83, "RPBE": -2.36}, "in_rev-vdW-DF2": {"copies_by_their_bonds": {"Al to 3 Ru": 15}, "bonds_to_the_slab_Å": {"Al–Ru": "2.50 to 2.63"}, "to_the_nearest_other_copy_Å": "1.84 to 1.96", "contacts_of_bonding_length_between_copies": {"Al–Al": 42, "Al–F": 27}, "work_function_eV": 4.64, "largest_move_of_a_slab_atom_Å": 0.09, "the_last_copy's_wavenumbers_cm-1": "191 257 274 328 357 418", "structure_Å": "Al -0.06 1.60 2.07; F 0.06 0.00 3.26; Al -1.33 3.82 2.05; F 0.07 4.75 3.30; Al 6.84 -0.89 2.05; F 8.12 -0.09 3.30; Al 3.99 4.02 2.03; F 5.38 4.72 3.27; Al 9.43 -0.89 2.06; F 9.66 -2.27 3.27; Al 2.70 1.58 2.03; F 1.39 2.30 3.26; Al 5.43 1.57 2.05; F 4.06 2.29 3.24; Al -2.70 6.25 2.05; F -1.41 7.07 3.25; Al 1.33 -0.78 2.03; F 2.72 0.00 3.24; Al 0.13 6.26 2.05; F 1.18 7.14 3.27; Al 5.29 6.27 2.03; F 6.82 7.08 3.24; Al 1.42 4.01 2.06; F 2.72 4.51 3.27; Al 4.08 -0.79 2.02; F 5.37 0.03 3.25; Al 8.22 1.59 2.05; F 6.69 2.38 3.30; Al -4.07 3.92 2.06; F -2.78 4.75 3.30"}}, {"copies": 16, "per_nm²": 15.7, "each_further_copy_eV": {"rev-vdW-DF2": -1.64, "r²SCAN+rVV10": -2.42, "optB88-vdW": -1.39, "RPBE": -0.99, "range": "1.43 eV, 89% of their mean size (1.03 eV without RPBE)", "signs": "agree"}, "mean_of_all_copies_eV": {"rev-vdW-DF2": -2.86, "r²SCAN+rVV10": -3.54, "optB88-vdW": -2.74, "RPBE": -2.28}, "in_rev-vdW-DF2": {"copies_by_their_bonds": {"Al to 3 Ru": 16}, "bonds_to_the_slab_Å": {"Al–Ru": "2.50"}, "to_the_nearest_other_copy_Å": "2.02", "contacts_of_bonding_length_between_copies": {"Al–Al": 48, "Al–F": 32}, "mean_bader_charge_e": 1.21, "work_function_eV": 4.24, "largest_move_of_a_slab_atom_Å": 0.05, "the_last_copy's_wavenumbers_cm-1": "232 235 282 353 363 414", "structure_Å": "Al -4.06 8.61 2.01; F -2.71 9.39 3.28; Al -1.35 8.61 2.01; F 0.00 9.39 3.28; Al 1.36 3.91 2.01; F 2.71 4.69 3.28; Al 1.36 8.61 2.01; F 2.71 9.39 3.28; Al 4.07 3.91 2.01; F 5.42 4.69 3.28; Al 4.07 8.61 2.01; F 5.42 9.39 3.28; Al 6.78 3.91 2.01; F 8.13 4.69 3.28; Al -1.35 3.91 2.01; F 0.00 4.69 3.28; Al 5.42 6.26 2.01; F 6.78 7.04 3.28; Al -2.71 6.26 2.01; F -1.35 7.04 3.28; Al 0.00 1.56 2.01; F 1.36 2.35 3.28; Al 0.00 6.26 2.01; F 1.36 7.04 3.28; Al 2.71 1.56 2.01; F 4.07 2.35 3.28; Al 2.71 6.26 2.01; F 4.07 7.04 3.28; Al 5.42 1.56 2.01; F 6.78 2.35 3.28; Al 8.13 1.56 2.01; F 9.49 2.35 3.28"}}], "denser_layers": "With 17 copies PET-MAD's relaxations left no such layer: a copy broke up (25 starts); a copy rose out of contact with the slab (7 starts). DFT didn't try that count. So the last row is where the search ended, and a real layer may saturate before or after it.", "unevenness": "In rev-vdW-DF2 these counts lie above patches of a thinner and a denser layer: 4 (0.36 eV a cell), 6 (0.70 eV a cell), 10 (0.29 eV a cell), 13 (0.87 eV a cell). Either the copies gather into islands, or the cell or the search missed a lower arrangement.", "lower_structures": ["In rev-vdW-DF2, with 13 in the cell, a start in which a copy broke up ended 0.12 eV a cell lower, so that layer is at best metastable."], "whether_the_methods_agree_on_further_copies": {"margin_eV": 0.05, "on_each_member's_sign": {"agree": 9, "disagree": 0, "too_close_to_tell": 1}, "on_each_pair's_order": {"agree": 39, "disagree": 2, "too_close_to_tell": 4}}, "at_equilibrium": {"about": "Which of these counts, or none, has the lowest free energy under 10 Pa of AlF as an ideal gas. Every copy is given the last one's harmonic vibrations, or the nearest row's where that copy isn't bound as most are, with modes under 50 cm⁻¹ raised to that. The entropy of their arrangement is left out, so it's rough, and it says nothing of how fast the layer forms, or of whether it reacts instead.", "°C": [200, 300, 400], "copies": {"rev-vdW-DF2": ["16 or more", 14, 12], "r²SCAN+rVV10": ["16 or more", "16 or more", "16 or more"], "optB88-vdW": [14, 14, 12], "RPBE": [12, 12, 12]}, "the_next_lowest_in_rev-vdW-DF2": ["15, at +0.21 eV a cell", "15, at +0.24 eV a cell", "14, at +0.02 eV a cell"]}, "run_times": ["a search for a fragment's layers with the learned potential PET-MAD (104 atoms): 2,054 s on 16 vCPUs (AMD EPYC).", "anneals by molecular dynamics, and relaxations with a learned potential, and not DFT, 10 runs (66 to 96 atoms): 66 to 100 s each on one shared H100.", "relaxations with a learned potential, and not DFT, 10 runs (66 to 96 atoms): 1 to 2 s each on one shared H100.", "rev-vdW-DF2 relaxation of a slab in our DFT code, 41 runs (64 to 96 atoms): 29 to 84 s each on 16 vCPUs (AMD EPYC).", "rev-vdW-DF2 single point on a slab in our DFT code, with a search for lower electronic states, 12 runs (64 to 96 atoms): 16 to 364 s each on 16 vCPUs (AMD EPYC).", "r²SCAN+rVV10 single point on a slab in our DFT code, with a search for lower electronic states, 11 runs (64 to 96 atoms): 108 to 164 s each on 16 vCPUs (AMD EPYC).", "optB88-vdW single point on a slab in our DFT code, with a search for lower electronic states, 11 runs (64 to 96 atoms): 32 to 60 s each on 16 vCPUs (AMD EPYC).", "RPBE single point on a slab in our DFT code, with a search for lower electronic states, 11 runs (64 to 96 atoms): 24 to 49 s each on 16 vCPUs (AMD EPYC).", "rev-vdW-DF2 force constants of an adsorbate by finite differences in our DFT code, 10 runs (66 to 96 atoms): 120 to 180 s each on 16 vCPUs (AMD EPYC)."]}